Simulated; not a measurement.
{"property": "capture of carriers at a defect's level", "host": "β-Si₃N₄", "formula": "Si3N4", "space_group": "P6_3/m", "defect": "P on a site of Si next to a vacancy of N", "symbol": "P_Si–v_N", "level": "(0/-1)", "lies_on": "site 2 of N's 2 kinds (3 Si at a mean 1.74 Å in the crystal)", "series": ["Capture at the levels of P_Si–v_N in β-Si₃N₄", "Capture at the (0/-1) level of P_Si in β-Si₃N₄, alone and with a neighbouring defect", "Capture at the (0/-1) level of v_N in β-Si₃N₄, alone and with a neighbouring defect"], "method": "Every value is calculated by DFT, and not measured, in our plane-wave PAW DFT code. Each is under its method's name: the screened hybrid HSE06; DD-r²SCAN, which is r²SCAN with a share of 1/ε∞ = 0.248 of unscreened exact exchange; the middle-range hybrid HISS; or plain r²SCAN, whose gap is too narrow. The cell has 168 sites, on r²SCAN's lattice, with one mean-value k-point and smooth cutoffs centred on 480 eV (HSE06 and HISS) and 510 eV (DD-r²SCAN and r²SCAN). Each charge's start came from a search of many sites, shapes and spins in r²SCAN and HSE06, on an earlier build. HSE06 relaxed those starts. To find two states that a downhill path joins, one charge's structure is then given the other charge and relaxed. Each method relaxed both states at those spins, and followed each along the line through the minima, with closed shells kept unpolarised. Lower electronic states were searched for at both minima's structures, and not at the other points. The points take a looser SCF tolerance than the default, which moved a test's energy by under 0.2 meV. Where the carrier leaves its orbital on the defect, the difference of the two curves is extended as a straight line. Levels have Kumagai and Oba's correction (Phys. Rev. B 89, 195205), and count from that method's own band edges. The ions beyond the cell are added, as a second vibration that a point charge displaces, to the relaxation energies, Huang–Rhys factors, light, barriers and cross-sections. Cross-sections follow Alkauskas, Yan and Van de Walle (Phys. Rev. B 90, 075202), on each method's anharmonic curves. All take HSE06's electron–phonon coupling with the bands within 26 meV of the edge, uncorrected for the cell's charge, and a point charge's Sommerfeld factor at HSE06's harmonic mean mass. That analysis is by our own code. There is no spin–orbit coupling, dispersion term, vibrational entropy or narrowing of the gap by vibrations.", "lab_check": {"result": "This kind missed most of the marks that were set before it was compared with measurements. Only its levels passed. The figures are HSE06's, mostly for Si, Ge and GaN, and no gate oxide or silicon nitride was checked.", "levels": "Passed in HSE06 and DD-r²SCAN, and missed in the other two. 55 of 57 were found, and missed by 0.13 eV on average (10% of the gap), and by up to 0.67. DD-r²SCAN's missed by 0.13, HISS's by 0.18 and r²SCAN's by 0.28. Differences within a host missed by 0.14 eV, which is 90% of their mean size, though those over 0.2 eV had the right sign in 93% of pairs. The only three in oxides (Ga₂O₃ and ZnO) were all about 0.4 eV too shallow (34 to 71% of their depth). HSE06's gaps of GaN and AlN are 8% too narrow, and the other hybrids' 5 to 16% too wide. Oxides' gaps may be further off.", "relaxation_energies": "Missed. 20 were too large by 0.17 eV on average (53% of the measured mean), as an offset and not a factor, and the other hybrids' were larger still. In GaN about 0.07 eV of that comes from how the measured ones are defined. Changes within a host were good to 28%, and those over 0.1 eV had the right sign in 96% of pairs. Ten phonon energies were 37% too low, largely as they leave out the ions beyond the cell.", "light": "Missed. All 16 energies were too low, by 0.45 eV on average (17%; DD-r²SCAN's missed by 12% and HISS's by 11%) and by up to 1.3 in ZnO, though changes over 0.2 eV within a host all had the right sign. Ten widths in GaN were within 11% on average, but their order was unreliable.", "cross_sections": "Missed badly. 30 of 44 got a value. The 16 that release under three times their relaxation energy were off by a median factor of 10, and by up to 10⁵. The other 14 were off by a median factor of about 6,000, and by up to 10¹⁰ or more, nearly all too low, as were all 7 at attractive centres.", "barriers": "Missed. The cross-sections' own had a value for only 11, which missed by 0.02 eV on average, or as much as their size. Of the 16 classical barriers on the curves, 8 were under 0.1 eV, and the rest were 0.12 to 2.3 eV. So a high barrier or a small cross-section here doesn't show that the real capture is slow."}, "known_error": "A random sample, of 69 levels of 25 defects, was repeated in HSE06 in a cell about twice as large, at one k-point. In gaps over 2 eV the levels moved by 0.3% of the gap on average, the relaxation energies by 1.5% of their mean and the barriers by 5% of theirs. In narrower gaps those were 1.3%, 7% and 27%, the last mostly in a few cases. Cross-sections typically moved under twofold, but at worst by over 10⁵ (in Ge). By the later, fuller set of those repeats, about one in nine distances between the minima, and one in seven Huang–Rhys factors, moved by 10% or more. Searching 26 crossings in all coordinates changed their barriers by about 20% of their mean, and lowered 5 by over 0.1 eV. In a small cell, VASP's HSE06 repeated 172 sums of the two relaxation energies to 0.3% of their mean in the wider gaps, and to 0.5% in the narrower. In one more it ended in another electronic state, and was 55% higher. A barrier that rests on an extended curve is rough. Searching 61 defects again, with three times the random moves, found a lower state at 7 of their 183 stable charges (4%).", "definitions": "Q is the mass-weighted distance along the straight line from the higher charge's minimum (x = 0) to the lower's (x = 1). A charge's relaxation energy is its energy at the other's structure above its own minimum. Its phonon energy is from the cell's curvature along Q about that minimum, and its Huang–Rhys factor counts the phonons in its relaxation. A barrier on the curves is the least classical energy at which the two states meet, with the carrier at its band's edge. Tunnelling or a crossing off the line can make a real activation energy far lower, and a repulsive centre's field adds to it. Marcus's is (released − λ)²/4λ, for the mean relaxation energy λ, where the two are within twofold. A capture is inverted if it releases more than the final charge's relaxation energy. Light's energies are vertical ones, between the level and that band's edge. They're given where they lie in the gap and both charges keep the carrier on the defect, and don't show that it glows. A width is at half height, for a Gaussian. It takes one vibration along the line for all those in the cell, and so is narrower than they would give wherever soft and stiff ones both take part. A cross-section is for direct capture by many phonons alone, into one final structure, and is the coefficient over √(3kT/m), with the density-of-states mass. It leaves out capture through excited or hydrogen-like states, other vibrations, Auger capture and light, so a real one can be far larger. The carrier is taken to be in its band, though many oxides trap holes by themselves. A host's atom between the sites, with an empty site beside it, has sometimes just swung aside by about 1 Å, with its bonds whole. A small v is a vacancy.", "notes_with_values_in_HSE06_unless_they_name_another_method": ["Some of these results are doubtful; see the notes after them."], "band_gap_eV": {"HSE06": 5.77, "DD-r²SCAN": 6.95, "HISS": 6.62, "r²SCAN": 4.99}, "level_above_valence_band_eV": {"HSE06": 4.28, "DD-r²SCAN": 4.84, "HISS": 4.95, "r²SCAN": 3.55}, "distance_between_the_minima_u½Å": {"HSE06": 1.72, "DD-r²SCAN": 1.73, "HISS": 1.73, "r²SCAN": 1.72}, "longest_move_of_an_atom_Å": {"HSE06": 0.15, "DD-r²SCAN": 0.15, "HISS": 0.15, "r²SCAN": 0.15}, "part_of_each_relaxation_energy_from_ions_beyond_the_cell_eV": 0.21, "states": [{"charge": 0, "net_spin_μB": 0, "structure_in_HSE06": "One P lies on a 4-fold site of Si, with 3 N at 1.70 to 1.72 Å. A 3-fold site of N is empty, 1.78 Å from the P. Of the host's other atoms, these have drawn together: Si–Si from 3.05 to 2.53 Å.", "relaxation_energy_eV": {"HSE06": 1.11, "DD-r²SCAN": 1.16, "HISS": 1.17, "r²SCAN": 1.09}, "phonon_energy_meV": {"HSE06": 50, "DD-r²SCAN": 51, "HISS": 51, "r²SCAN": 50}, "Huang_Rhys_factor": {"HSE06": 20.0, "DD-r²SCAN": 20.0, "HISS": 20.0, "r²SCAN": 19.0}}, {"charge": -1, "net_spin_μB": 1, "structure_in_HSE06": "One P lies on a 4-fold site of Si, with 3 N at 1.74 to 1.78 Å. A 3-fold site of N is empty, 1.63 Å from the P. Of the host's other atoms, these have drawn together: Si–Si from 3.05 to 2.56 Å.", "relaxation_energy_eV": {"HSE06": 1.0, "DD-r²SCAN": 1.06, "HISS": 1.06, "r²SCAN": 0.99}, "phonon_energy_meV": {"HSE06": 49, "DD-r²SCAN": 50, "HISS": 51, "r²SCAN": 49}, "Huang_Rhys_factor": {"HSE06": 18.0, "DD-r²SCAN": 19.0, "HISS": 19.0, "r²SCAN": 18.0}}], "electron_capture": {"reaction": "P_Si–v_N(0) + e⁻ → P_Si–v_N(-1)", "centre": "neutral", "energy_released_eV": {"HSE06": 1.49, "DD-r²SCAN": 2.11, "HISS": 1.67, "r²SCAN": 1.44}, "barrier_rests_on_an_extended_curve_in": "HSE06, DD-r²SCAN and r²SCAN", "barrier_on_the_curves_eV": {"HSE06": 0.07, "r²SCAN": 0.06}, "Marcus's_barrier_eV": {"HSE06": 0.05, "DD-r²SCAN": 0.23, "HISS": 0.07, "r²SCAN": 0.04}, "emitted_light_eV": {"HSE06": 0.49, "DD-r²SCAN": 1.05, "HISS": 0.61, "r²SCAN": 0.45}, "its_width_at_0_K_eV": {"DD-r²SCAN": 0.59}, "absorbed_light_that_frees_the_carrier_eV": {"HSE06": 2.6, "DD-r²SCAN": 3.26, "HISS": 2.85, "r²SCAN": 2.53}, "doubts_on_the_cross_section": "With the coupling at P_Si–v_N(0) instead, HSE06 gives 5.1e-18 cm².", "direct_multiphonon_cross_section_at_300_K_cm²": {"HSE06": 1.8e-16, "DD-r²SCAN": 2.6e-18, "HISS": 9.2e-17, "r²SCAN": 2.2e-16}, "its_range_among_the_hybrids_in_decades": 1.8, "in_HSE06": {"coupling_eV_per_u½Å": 0.011, "coupling_taken_at": "P_Si–v_N(-1)", "Sommerfeld_factor_at_300_K": 1.0, "coefficient_at_300_K_cm³_per_s": 2.5e-09, "cross_section_cm²": {"150 K": 2.1e-16, "450 K": 1.8e-16}, "its_activation_energy_near_300_K_eV": 0.0}}, "hole_capture": {"reaction": "P_Si–v_N(-1) + h⁺ → P_Si–v_N(0)", "centre": "attractive", "energy_released_eV": {"HSE06": 4.28, "DD-r²SCAN": 4.84, "HISS": 4.95, "r²SCAN": 3.55}, "barrier_rests_on_an_extended_curve_in": "HSE06, DD-r²SCAN, HISS and r²SCAN", "barrier_on_the_curves_eV": {"DD-r²SCAN": "over 2.5", "HISS": "over 2.5"}, "Marcus's_barrier_eV": {"HSE06": 2.47, "DD-r²SCAN": "over 2.5", "HISS": "over 2.5", "r²SCAN": 1.51}, "emitted_light_eV": {"HSE06": 3.17, "DD-r²SCAN": 3.69, "HISS": 3.78, "r²SCAN": 2.46}, "its_width_at_0_K_eV": {"HSE06": 0.64, "DD-r²SCAN": 0.65, "HISS": 0.66, "r²SCAN": 0.63}, "absorbed_light_that_frees_the_carrier_eV": {"HSE06": 5.28, "DD-r²SCAN": 5.9, "HISS": 6.02, "r²SCAN": 4.54}, "doubts_on_the_cross_section": "In HSE06 the capture releases over three times its relaxation energy, where one vibration gives far too little, and other routes usually take over. An attractive centre often captures much faster through its hydrogen-like states.", "direct_multiphonon_cross_section_at_300_K_cm²": {"HSE06": "under 1e-24", "DD-r²SCAN": "under 1e-24", "HISS": "under 1e-24", "r²SCAN": 9.1e-24}, "in_HSE06": {"coupling_eV_per_u½Å": 0.013, "coupling_taken_at": "P_Si–v_N(0)", "Sommerfeld_factor_at_300_K": 21.0}}, "agreement_between_methods": {"the_level_lies": {"in the gap's upper half": "HSE06, DD-r²SCAN, HISS and r²SCAN"}, "the_lower_barrier_on_the_curves_is": {"the electron's": "HSE06, DD-r²SCAN, HISS and r²SCAN"}, "the_electron's_capture_is": {"inverted": "HSE06, DD-r²SCAN, HISS and r²SCAN"}, "the_hole's_capture_is": {"inverted": "HSE06, DD-r²SCAN, HISS and r²SCAN"}, "range_of_λ_among_the_hybrids_as_percent_of_its_mean": 6}, "atoms_in_HSE06": {"orbital_that_takes_the_carrier": "By Löwdin's projections at x = 0.5 and one k-point, which can make like atoms differ, it has 22% on Si1 (mostly p), 22% on Si2 (mostly p) and 17% on P1 (mostly p), and 3% on the half of the atoms that is furthest from the defect.", "bonds_and_near_distances_that_change_most_Å_from_0_to_-1": ["Si2–P1 2.925 → 2.687", "Si1–P1 3.031 → 2.822", "N1–P1 1.705 → 1.782", "N7–Si2 1.746 → 1.805", "N6–Si1 1.748 → 1.800", "Si4–N5 1.766 → 1.728", "N3–P1 1.715 → 1.751", "N4–Si3 1.761 → 1.732", "Si1–Si2 2.533 → 2.560"], "shortest_distances_between_a_vacancy's_neighbours_Å": ["Si–Si 2.53 → 2.56 (3.05 in the perfect crystal)", "Si–P 2.92 → 2.69 (2.91 in the perfect crystal)", "Si–P 3.03 → 2.82 (3.05 in the perfect crystal)"], "columns": "atom | place at x = 0, in Å from the defect's middle | move to x = 1, in Å | moments at x = 0 and 1, in μB | Bader charges likewise", "nearest_atoms": ["P1 | -0.40 -0.27 -0.75 | 0.05 0.04 0.14 | 0.00 0.22 | 2.17 1.86", "Si1 | 1.65 1.18 0.95 | -0.01 -0.06 -0.09 | 0.00 0.17 | 2.40 2.18", "Si2 | -0.17 -0.10 2.16 | -0.08 -0.01 -0.09 | 0.00 0.18 | 2.31 2.14", "N1 | 0.33 0.21 -2.21 | -0.01 0.02 0.01 | 0.00 0.04 | -2.31 -2.29", "N2 | -0.64 -1.95 -0.83 | 0.04 0.02 0.04 | 0.00 0.01 | -2.31 -2.30", "N3 | -1.98 0.42 -0.77 | 0.01 0.03 0.02 | 0.00 0.03 | -2.31 -2.29", "N4 | 1.60 2.13 -0.59 | 0.07 0.05 -0.04 | 0.00 0.04 | -2.35 -2.37", "N6 | 1.82 2.29 2.29 | 0.00 -0.03 -0.05 | 0.00 0.00 | -2.40 -2.39", "N7 | 0.44 0.30 3.75 | -0.04 -0.01 -0.04 | 0.00 0.00 | -2.40 -2.40", "Si3 | 1.56 3.89 -0.65 | 0.02 0.02 -0.02 | 0.00 0.01 | 3.18 3.18", "Si4 | -2.75 0.92 3.62 | -0.04 0.00 0.02 | 0.00 0.01 | 3.18 3.18"]}, "curves_in_HSE06": {"columns": "x | Q in u½Å | the cell's energy in eV above its own minimum, of P_Si–v_N(0) | of P_Si–v_N(-1). Brackets mark a point that the curve leaves out, as one charge's electrons are changing their state there or before it, and a dash one that wasn't obtained.", "points": ["-1.76 | -3.03 | 2.591 | –", "-1.28 | -2.20 | 1.394 | –", "-0.83 | -1.43 | 0.595 | –", "-0.40 | -0.68 | 0.138 | (1.452)", "0.00 | 0.00 | 0.000 | 0.794", "0.25 | 0.43 | 0.056 | 0.457", "0.50 | 0.86 | 0.223 | 0.207", "0.75 | 1.29 | 0.504 | 0.053", "1.00 | 1.72 | 0.899 | 0.000", "1.41 | 2.43 | 1.793 | 0.147", "1.82 | 3.15 | 3.007 | 0.607", "2.25 | 3.87 | (4.477) | 1.404", "2.69 | 4.63 | (5.597) | 2.179"]}, "host_crystal": {"primitive_cell_Å": ["0.0000 0.0000 -2.9061", "3.8027 -6.5865 0.0000", "-7.6055 0.0000 0.0000"], "supercell_matrix": [[0, 2, 1], [0, 1, -1], [-4, -1, 0]], "nearest_image_Å": 13.2, "means_over_directions_in_r²SCAN": {"optical_permittivity": 4.02, "static_permittivity": 7.75, "mean_longitudinal_optical_phonon_meV": 130}, "masses_of_one_band_and_valley_in_HSE06": {"electron": {"density_of_states": 0.71, "harmonic_mean": 0.47}, "hole": {"density_of_states": 1.0, "harmonic_mean": 0.96}}}, "notes_on_the_results": {"notes_with_values_in_HSE06_unless_they_name_another_method": ["P_Si–v_N(-1) is never the lowest charge (a negative U), by at least 0.02 eV: 0 and -2 are equal at 4.25 eV from the valence band's edge."]}, "run_times": ["HSE06 relaxation and search for lower electronic states in our DFT code, 3 runs (167 atoms): 16 to 27 s each on one H100.", "HSE06 in our DFT code: both charges' relaxations, the points of both curves, and the searches for lower electronic states (167 atoms): 126 s on one H100.", "HSE06 relaxation of the perfect supercell, and band edges in the primitive cell, in our DFT code (168 atoms): 27 s on one H200.", "HSE06 electron–phonon couplings with the band edges in our DFT code (167 atoms): 103 s on one H100.", "DD-r²SCAN in our DFT code: both charges' relaxations, the points of both curves, and the searches for lower electronic states (167 atoms): 198 s on one H100.", "DD-r²SCAN relaxation of the perfect supercell, and band edges in the primitive cell, in our DFT code (168 atoms): 17 s on one H200.", "HISS in our DFT code: both charges' relaxations, the points of both curves, and the searches for lower electronic states (167 atoms): 169 s on one H100.", "HISS relaxation of the perfect supercell, and band edges in the primitive cell, in our DFT code (168 atoms): 37 s on one H200.", "r²SCAN in our DFT code: both charges' relaxations, the points of both curves, and the searches for lower electronic states (167 atoms): 461 s on 32 vCPUs (AMD EPYC 9755).", "r²SCAN relaxation of the perfect supercell, and band edges in the primitive cell, in our DFT code (168 atoms): 12 s on 32 vCPUs (AMD EPYC)."]}